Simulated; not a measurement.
{"formula": "BaSr6Mg2", "space_group": "P4/mmm", "property": "relaxed structure and formation energy", "method": {"name": "r²SCAN", "program": "dft", "known_error": "On alloys and other crystals with few anions or none in our tests, it missed measured formation enthalpies by 0.05 eV per atom and volumes by 1.5% on average. Its competing phases and elements may have used any of our builds. Put on one zero, their energies agreed within 0.13 meV per atom in nine of ten, but about one magnetic run in fifty ended in another state."}, "notes": ["A learned potential took the relaxation's first steps, and DFT finished it. No distortion of lower symmetry was looked for, except any that an order of spins or orbitals brings, so the crystal may be unstable against one.", "The hull is built from a list of measured and predicted phases of these elements, in the same method. Most of those were relaxed by a learned potential and then loosely by DFT, which in a few left the potential's cell as it was.", "The states at the Fermi level are averaged over about 0.1 eV.", "A label such as Sr1 counts that element's sites, in the structure's order.", "The formation energy is relative to bcc Ba, fcc Sr (ferromagnetic in r²SCAN, unlike the real metal; the moments lower that metal by about 8 meV per Sr atom) and hcp Mg."], "caution": "Some of these results are doubtful; see the notes after them.", "values": {"formation_energy_eV_per_atom": 0.045, "energy_above_hull_meV_per_atom": 87, "cohesive_energy_eV_per_atom": 1.76, "band_gap_eV": 0.0, "states_at_fermi_level_per_eV_per_atom": 0.93, "unenhanced_sommerfeld_coefficient_mJ_per_K2_per_mol_of_atoms": 2.2, "density_g_per_cm3": 2.55, "volume_Å3_per_atom": 51.42, "magnetic_order": "antiferromagnetic", "kind_of_order_is_decided_in_this_method": true, "net_moment_μB_per_formula_unit": 0.0, "dimensions_of_bonding": 3, "is_polar": false, "nearest_neighbours_Å": {"Mg–Mg": 2.94, "Sr–Mg": 3.62, "Sr–Sr": 4.11, "Ba–Mg": 4.36}, "neighbours": {"Ba": "8 Mg at 4.36 Å and 8 Sr at 4.65 Å", "Sr1": "12 Sr (4 at 4.11 and 8 at 4.34 Å) [cuboctahedron]", "Sr2": "12 Sr (4 at 4.11 and 8 at 4.34 Å) [cuboctahedron]", "Sr3": "2 Mg at 3.62 Å (107° apart), 8 Sr (4 at 4.11 and 4 at 4.34 Å) and 2 Ba at 4.65 Å [cuboctahedron]", "Mg": "1 Mg at 2.94 Å, 4 Sr at 3.62 Å and 4 Ba at 4.36 Å"}, "lowest_mixture_of_other_formulas": [{"formula": "BaSr17", "space_group": "C2/m", "share_of_atoms": 0.575, "formation_energy_eV_per_atom": -0.006, "structure_is_by_analogy": true}, {"formula": "SrMg2", "space_group": "P6_3/mmc", "share_of_atoms": 0.333, "formation_energy_eV_per_atom": -0.111, "structure_is_from": "the Materials Project"}, {"formula": "Ba13Sr2", "space_group": "P-1", "share_of_atoms": 0.091, "formation_energy_eV_per_atom": -0.022, "structure_is_from": "Alexandria"}], "energy_above_that_mixture_meV_per_atom": 87}, "structure": {"cell": {"a": 5.807, "c": 13.726}, "sites": [["Ba", "1a", 0, 0, 0], ["Sr", "1b", 0, 0, 0.5], ["Sr", "1d", 0.5, 0.5, 0.5], ["Sr", "4i", 0, 0.5, 0.2646], ["Mg", "2h", 0.5, 0.5, 0.107]], "relaxed_in": "r²SCAN", "before_relaxation": {"source": "a calculated one from the Alexandria database", "space_group": "P4/mmm", "cell": {"a": 5.766, "c": 13.607}, "sites": [["Ba", "1a", 0, 0, 0], ["Sr", "1b", 0, 0, 0.5], ["Sr", "1d", 0.5, 0.5, 0.5], ["Sr", "4i", 0, 0.5, 0.2649], ["Mg", "2h", 0.5, 0.5, 0.1071]]}}, "notes_on_the_results": {"notes": ["Another structure of this formula, one from Alexandria in space group C2/m, lies 44 meV per atom below the crystal. That structure has a formation energy of 0.001 eV per atom and 49.4 Å³ per atom, and is listed with 9 atoms in its primitive cell. On its own mesh of k-points, that structure's gap is zero in r²SCAN.", "DFT often gives a metal weak moments that the real one lacks, so this one's may not be real."]}, "run_times": {"relaxation_and_ground_state": ["The learned potential PET-MAD, first guess at the structure, which DFT may not use (9 atoms): 12 s on 4 vCPUs (AMD EPYC).", "r²SCAN single point, 8 runs (9 atoms): from 20 s (18 k-points, spin-polarised) to 64 s (108 k-points, spin-polarised, light settings) on 4 vCPUs (Intel Xeon), summing to 5.2 min.", "r²SCAN single point, 5 runs (18 atoms, spin-polarised, light settings): from 16 s to 40 s (both of those: 36 k-points) on 16 vCPUs, summing to 2.1 min.", "r²SCAN relaxation, 5 runs: from 8 s (9 atoms, 196 k-points, 3 steps) to 81 s (18 atoms, 100 k-points, spin-polarised, 4 steps) on 16 vCPUs, summing to 4.2 min.", "r²SCAN single point with band energies, 2 runs (18 atoms, 100 k-points, bands at 49 k-points, spin-polarised): 93 to 95 s each on 16 vCPUs (Intel Xeon).", "r²SCAN single point with band energies, 2 runs (18 atoms, 100 k-points, bands at 49 k-points, spin-polarised): 4.1 to 8.6 min each on 16 vCPUs (Intel Xeon).", "Together these used 6.3 vCPU-hours."]}}